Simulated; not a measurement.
{"formula": "CrSiF6", "space_group": "P-1", "property": "magnetic ordering temperature, exchange couplings and magnons", "method": {"name": "r²SCAN+U (U = 1 eV on Cr) fit to collinear orders' energies, with a classical Monte Carlo", "program": "The DFT code and UppASD 6.0.2", "known_error": "On oxides and fluorides with a U it was mostly too low, and came within a quarter of the measured ordering temperature for 7 of 9 in our first test but only 1 of 11 in a second, where it gave 0.1 to 2 times the measured one, and it was far too high for a ferromagnetic iodide."}, "notes": ["These values belong to the calculated collinear order, which may well not be the real one, and another order would have others.", "The couplings are from the energies of collinear orders, with the relaxed crystal held. 20 runs were made, in cells of up to 32 atoms. The k-meshes have 32 to 60 points.", "The Curie–Weiss temperature is much rougher than an ordering temperature, and can have the wrong sign where couplings compete.", "A coupling's neighbours are the number of such pairs that an atom of its first site has, on average.", "With the same couplings, quantum spins S would have mean-field and Curie–Weiss temperatures (S + 1)/S times as large as these classical ones.", "With a U the couplings and magnons may still be too strong. Classical spins order too low, which can hide that in the temperature.", "The remaining notes are on the crystal's structure and ground state.", "In our tests on five chlorides and bromides, the gap in r²SCAN with a U was up to 1.5 eV too narrow. We have tested no fluoride, whose gap may be several eV too narrow.", "r²SCAN+U can choose the wrong magnetic order, or give one to a crystal that really has none."], "caution": "The crystal's structure or ground state is in some doubt; see the notes after the results.", "values": {"curie_temperature_K": 2.0, "mean_field_temperature_K": 2.5, "curie_weiss_temperature_K": 2.5, "model_keeps_the_order": true, "magnon_bandwidth_meV": 0.58, "spin_wave_stiffness_meV_Å2": 1.4, "exchange_stiffness_pJ_per_m": 0.02, "mean_spins_with_what_they_induce_μB": {"Cr": 4.0}, "chief_couplings": [{"pair": "Cr–Cr", "distance_Å": 4.83, "neighbours": 2, "J_meV": 0.06}, {"pair": "Cr–Cr", "distance_Å": 5.01, "neighbours": 2, "J_meV": 0.05}, {"pair": "Cr–Cr", "distance_Å": 5.01, "neighbours": 2, "J_meV": 0.02}, {"pair": "Cr–Cr", "distance_Å": 5.14, "neighbours": 2, "J_meV": 0.09}, {"pair": "Cr–Cr", "distance_Å": 5.34, "neighbours": 2, "J_meV": 0.08}, {"pair": "Cr–Cr", "distance_Å": 5.36, "neighbours": 2, "J_meV": 0.02}]}, "structure": {"cell": {"a": 4.834, "b": 5.013, "c": 5.143, "alpha": 63.45, "beta": 89.63, "gamma": 61.05}, "sites": [["Cr", "1a", 0, 0, 0], ["Si", "1f", 0.5, 0, 0.5], ["F", "2i", 0.1585, 0.1215, 0.2668], ["F", "2i", 0.2664, 0.1283, 0.7222], ["F", "2i", 0.4265, 0.4043, 0.2934]], "relaxed_in": "r²SCAN+U (U = 1 eV on Cr)", "starting_structure": "a calculated one from the Alexandria database"}, "ground_state": {"method": "r²SCAN+U", "program": "dft", "energy_above_hull_meV_per_atom": 0, "magnetic_order": "ferromagnetic", "kind_of_order_is_decided_in_this_method": false}, "notes_on_the_results": {"notes": ["They are fitted to E = −Σ J e·e over pairs of unit vectors, so a positive J favours parallel spins. There are 7 couplings, out to 7.0 Å, which take in those of longer bonds. Of the couplings, 1 is too small to tell from none, and taken as none. The fit misses the energies by 0.01 meV per spin, where those energies span 0.58 meV per spin.", "All of one atom's couplings add up to: Cr +0.65 meV.", "In the model this order is stable against every small turn, so no spiral, canting or other order lies lower.", "The magnons are from linear spin-wave theory without anisotropy. Their stiffness is the geometric mean of three principal values that run from 1.0 to 2.1 meV Å².", "The remaining notes are on the crystal's structure and ground state.", "The lowest calculated mixture of competing phases rests on the fitted energy of Cr, with which that metal's compounds are usually off by 0.1 eV for each of its atoms, and seldom by over 0.3. Alloys and other metal-rich compounds of Cr are left out in r²SCAN+U, and one of them might lower the mixture.", "The magnetic order is undecided, since the lowest states are too close to rank with confidence.", "The gap depends on the order: in r²SCAN+U and on the same k-points, another state, with opposed spins and no net moment, has a gap that is 0.07 eV wider."]}, "run_times": {"this_property": ["r²SCAN+U single point, 20 runs (spin-polarised): from 7 s (16 atoms, 60 k-points) to 20 s (32 atoms, 32 k-points) on 16 vCPUs, summing to 3.7 min.", "UppASD, classical Heisenberg Monte Carlo temperature scan with the model's ground state and spin waves (1 spin and 6 couplings per cell, supercells of some thousands of spins): 17 s on 16 vCPUs (AMD EPYC).", "Together these used 64 vCPU-minutes."]}}